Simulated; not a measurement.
{"formula": "GaS", "space_group": "P-6m2", "property": "point defect", "of": {"defect": "P on S's site", "site": ["S", "2i", "2/3", "1/3", 0.1475]}, "method": {"name": "r²SCAN+rVV10 supercell at one k-point, searched from several starting structures in PBEsol, corrected for its size, and set against HSE06's band edges", "program": "VASP 6.6.1, with our DFT code for the band edges and the permittivity, and pydefect 0.10.1 for the correction", "known_error": "Twenty-four acceptors' levels were 0.26 eV from measured ones on average, and mostly too deep; formation energies were 0.5 eV off for Schottky and Frenkel pairs, nearly all in halides, and a like calculation of neutral oxygen vacancies was 0.8 eV off."}, "notes": ["Only the nearest neighbours are listed, so longer bonds may be left out.", "The remaining notes are on the crystal's structure and ground state.", "The gap in r²SCAN+rVV10 is typically 20 to 30% too narrow, by our tests."], "caution": "Some of these results are doubtful; see the notes after them.", "values": {"host_band_gap_eV": 2.4, "stable_charges": [0, -1], "transition_levels": [{"charges": "0/-1", "above_valence_band_eV": 0.53, "below_conduction_band_eV": 1.87}], "formation_energy_with_fermi_level_at_valence_band_top_eV": {"0": 1.5, "-1": 2.03}, "formation_energy_with_fermi_level_in_mid_gap_eV": 0.83, "growth_for_these_energies": {"favours_the_defect": "most", "chemical_potentials_from_elements_at_0_K_eV": {"P": -0.46, "S": -0.98}, "in_equilibrium_with": ["solid GaP from the Materials Project"]}, "unpaired_electrons": {"0": 1, "-1": 0}, "capture_of_a_carrier": {"charge_before": 0, "captures": "electron", "zero_phonon_line_eV": 1.87, "relaxation_energy_eV": 0.35, "mean_phonon_energy_meV": 25, "huang_rhys_factor": 13.8, "classical_barrier_to_nonradiative_capture_eV": 1.63, "emission_peak_if_radiative_eV": 1.52, "emission_width_at_300_K_eV": 0.33}}, "structure": {"cell": {"a": 3.58, "c": 15.522}, "sites": [["Ga", "2g", 0, 0, 0.0785], ["Ga", "2h", "1/3", "2/3", 0.4215], ["S", "2g", 0, 0, 0.3525], ["S", "2i", "2/3", "1/3", 0.1475]], "relaxed_in": "r²SCAN+rVV10", "starting_structure": "a calculated one from the Alexandria database"}, "ground_state": {"method": "r²SCAN+rVV10", "program": "our DFT code", "energy_above_hull_meV_per_atom": 0, "magnetic_order": "none"}, "notes_on_the_results": {"notes": ["Charges from +1 to −1 were calculated, in a supercell of 56 atoms whose images lie 9.5 Å apart. There, at one mean-value k-point, away from Γ, VASP relaxed ten defect structures with PBEsol, and then, with r²SCAN+rVV10, the best at each charge that the defect held. A relaxation stops, often at its first step in the second functional, once it is predicted to gain under 4 meV more in the first or 8 meV in the second, and that gain is counted. One that runs out of steps may have up to 50 meV left. The size correction (after Kumagai and Oba) uses a static permittivity of 5.4 to 9.5 by axis. Of two sites it is on the one that is lowest at a charge of −1, by 0.04 eV in PBEsol. Its other charges were started only there, and on another site its levels may differ.", "Aligned by the mean electrostatic potential, HSE06's valence-band top lies 0.29 eV below r²SCAN+rVV10's, and its conduction-band bottom 0.20 eV above r²SCAN+rVV10's, whose gap is 1.91 eV with the supercell's settings. Unless it is said below, a deep level stays put while those edges move, so its depth changes by that edge's shift.", "At a charge of −1, it has 3 Ga at 2.31 Å, where S had 3 Ga at 2.33 Å. At a charge of 0, with one unpaired electron and 43% of the atoms' spin on one P, it has 3 Ga at 2.30 Å, where S had 3 Ga at 2.33 Å.", "At a charge of 0 the defect can capture an electron from the conduction-band bottom, which frees 1.87 eV. The atoms then move, by 2.9 amu^½ Å in mass-weighted distance, and give 0.35 eV to phonons, so the emission peaks at 1.52 eV. Of that relaxation, 0.09 eV is the correction for the cell's size, mostly for the ions' polarisation beyond it. The motion and its forces are only those within the cell. By the forces that set off that motion, the phonons' mean energy is 25 meV, and so the Huang–Rhys factor is 14. That makes the band 0.22 eV wide at half its height in the cold, and 0.33 eV at 300 K. The two states' parabolas cross 1.6 eV up, which is the classical barrier to capture without light. Any error in HSE06's gap passes into these energies. Stiff modes rule the phonons' mean energy, so the Huang–Rhys factor is a lower bound. In our tests in GaN, this method's emission peaks were 0.15 to 0.9 eV too low.", "These numbers aren't settled, and are only for information. With the Fermi level at the valence-band top, the formation energy came out at 2.19 eV at a charge of +1.", "With the Fermi level less than 0.37 eV below the conduction-band bottom its energy is below zero, so it would form until it had pushed the Fermi level back."]}, "run_times": {"this_property": ["Our DFT code, r²SCAN single point, 2 runs (8 atoms): 7 s (98 k-points) and 10 s (363 k-points) on 4 vCPUs (AMD EPYC).", "Our DFT code, r²SCAN single point with band energies, 2 runs (8 atoms, 98 k-points): 8 s (bands at 12 k-points) and 11 s (bands at 53 k-points) on 4 vCPUs (AMD EPYC).", "Our DFT code, HSE06 single point with band energies (8 atoms, 98 k-points, bands at 3 k-points): 39 s on 16 vCPUs (AMD EPYC).", "Our DFT code, r²SCAN single point with band energies (8 atoms, 128 k-points, bands at 4 k-points): 9 s on 4 vCPUs (Intel Xeon).", "Our DFT code, r²SCAN DFPT Γ-point phonons, permittivity and Born charges with their ground state (8 atoms, 128 k-points, further k-points of its own for the field's response): 27 s on 16 vCPUs (AMD EPYC).", "pydefect, finite-size charge corrections, 11 runs: 2 s each on 4 vCPUs (Intel Xeon), summing to 22 s.", "Its runs, timed or not, include those on the perfect crystal, and any on an element, but not those behind its hull of competing phases."]}}